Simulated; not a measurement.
{"material": "Al0.67Sc0.33N with Hf on 2.08% of the cation sites and C on 2.08% of the anion sites, stress-free", "series": ["Wurtzites with 1 Hf on cation sites and 1 C on anion sites, in a cell of 48 formula units, stress-free: the host changes", "Al0.67Sc0.33N with 1 X on cation sites and 1 C on anion sites, in a cell of 48 formula units, stress-free: the element X changes", "Al0.67Sc0.33N with n Hf on cation sites and n C on anion sites, in a cell of 48 formula units, stress-free: the number n changes"], "method": "Plane-wave PAW DFT in our DFT code, with static nuclei, in a neutral periodic cell of 48 formula units, Al31Sc16HfCN47. Structures were searched with the learned potential PET-MAD, which also proposed the steps, and relaxed on r²SCAN+rVV10's forces at the k-point (¼, ¼, ¼). Values in r²SCAN, PBEsol and LDA are each relaxed again in that functional, on its own lattice, and HSE06's are single points on the r²SCAN+rVV10 structures. Energies, gaps and charges are taken on four k-points that include Γ, after a search for lower electronic states, which also tries spin in the main method, and in the others if the gap is narrow. A gap is between the last filled and the first empty level there, a defect's included. The smooth cutoff is centred at 570 eV, or 510 eV in HSE06. The cell's size and c/a are free, and it keeps its hexagonal or cubic shape. The cations are in one fixed quasi-random arrangement. Coordinations are Hoppe's effective ones, with their weighted bond lengths. PET-MAD tried each compensating vacancy or guest anion on each site in turn, separately in each stress-free phase. The layered structure is the wurtzite's own cell, relaxed with each column's mean buckling held at zero, so it needn't be a minimum. Rock salt and zinc blende have a quasi-random arrangement of their own. Two cells' levels are lined up by the mean electrostatic potential at their N atoms. There is no vibrational, surface or interface energy.", "known_errors": ["The checks against measurements give mean differences, for r²SCAN+rVV10 unless another method is named. Our marks were set beforehand. A value's is in brackets, and changes between compositions or stresses have to be within 50% of their size, with 80% going the right way.", "The lattice constant a, against AlScN and GaScN films: 0.8% off on 13 values (mark 1%); the changes are 31% off; 9 of 9 go the right way. This met our marks.", "The ratio c/a, against AlScN, AlBN, GaScN and ZnMgO films: 0.9% off on 20 values (mark 1.5%); the changes are 33% off; 12 of 12 go the right way. This met our marks.", "The HSE06 gap, against AlScN, AlBN, AlYN and ZnMgO films: 12% off on 13 values (mark 10%); the changes are 39% off; 7 of 8 go the right way. This missed our marks.", "The dopant's share past which rock salt is lower than wurtzite, against where it first appears in films: 33% off on 4 values (mark 25%). This missed our marks. It's 49% against 35 to 40% in AlScN, 37% against 58% in ZnMgO, and 19% against 30% in AlCrN.", "Other dopants weren't checked, nor the effects of vacancies or strain.", "VASP's r²SCAN+rVV10 differs by 1% on 7 energies (of 339 meV per formula unit on average).", "In undoped crystals, on 33 energies (of 350 meV per formula unit on average), the differences from the RPA are 3% for r²SCAN+rVV10, 5% for r²SCAN, 9% for PBEsol, 6% for LDA and 4% for HSE06.", "A doped cell's stress-free phases are searched twice, the second time harder. So a lower form may remain.", "Another quasi-random arrangement of the dopants changed 36 energies between phases by 5% on average, and 27 meV per formula unit at most."], "energy_over_the_wurtzite_phase_meV_per_formula_unit": {"layered hexagonal (held flat)": {"r²SCAN+rVV10": 76.1, "r²SCAN": 86.2, "PBEsol": 42.5, "LDA": 34.0, "HSE06": 75.1, "methods_agree_on_the_sign": "yes"}, "rock salt": {"r²SCAN+rVV10": 96.7, "r²SCAN": 141.9, "PBEsol": 23.3, "LDA": 1.5, "HSE06": 105.0, "methods_agree_on_the_sign": "too close to tell"}, "zinc blende": {"r²SCAN+rVV10": 111.7, "r²SCAN": 109.6, "PBEsol": 108.5, "LDA": 113.7, "HSE06": 115.7, "methods_agree_on_the_sign": "yes"}}, "lowest_of_these": {"r²SCAN+rVV10": "wurtzite", "r²SCAN": "wurtzite", "PBEsol": "wurtzite", "LDA": "wurtzite or rock salt (within 2 meV)", "HSE06": "wurtzite"}, "changes": {"from": "AlN with Sc on 33.3% of the cation sites, stress-free", "the layered hexagonal (held flat) phase's energy over the wurtzite phase's, in meV per formula unit": {"r²SCAN+rVV10": 0.5, "r²SCAN": -0.1, "PBEsol": 1.8, "LDA": 3.0, "HSE06": 1.0, "methods_agree_on_the_sign": "too close to tell"}, "the rock salt phase's energy over the wurtzite phase's, in meV per formula unit": {"r²SCAN+rVV10": -5.2, "r²SCAN": -5.5, "PBEsol": -3.1, "LDA": -1.8, "HSE06": -4.0, "methods_agree_on_the_sign": "too close to tell"}, "the zinc blende phase's energy over the wurtzite phase's, in meV per formula unit": {"r²SCAN+rVV10": 8.1, "r²SCAN": 7.5, "PBEsol": 9.6, "LDA": 10.5, "HSE06": 8.8, "methods_agree_on_the_sign": "yes"}, "the wurtzite phase's gap, in eV": {"r²SCAN+rVV10": -0.63, "r²SCAN": -0.67, "PBEsol": -0.51, "LDA": -0.53, "HSE06": -0.74, "methods_agree_on_the_sign": "yes"}, "the wurtzite phase's last filled and first empty levels, in eV": {"HSE06": [0.63, -0.11]}}, "phases": {"wurtzite": {"search": "PET-MAD relaxed 91 starts, of which 91 kept this phase, and r²SCAN+rVV10 refined 18.", "r²SCAN+rVV10": {"a_A": 3.284, "c_A": 4.969, "c_over_a": 1.513, "mean_u": 0.3992, "least_and_most_buckling_of_a_column_A": [0.33, 0.61], "volume_per_cation_site_A3": 23.2, "by_element": {"Al": {"coordination": 4.0, "bond_A": 1.913, "bader_charge_e": 2.49}, "Sc": {"coordination": 4.0, "bond_A": 2.08, "bader_charge_e": 1.88}, "Hf": {"coordination": 4.0, "bond_A": 2.035, "bader_charge_e": 2.29}, "N": {"coordination": 3.8, "bond_A": 1.954, "bader_charge_e": -2.27}, "C": {"coordination": 4.2, "bond_A": 1.997, "bader_charge_e": -3.01}}}, "r²SCAN": {"a_A": 3.285, "c_A": 4.991}, "PBEsol": {"a_A": 3.292, "c_A": 4.94}, "LDA": {"a_A": 3.27, "c_A": 4.88}, "gap_eV": {"r²SCAN+rVV10": 3.07, "r²SCAN": 3.08, "PBEsol": 2.68, "LDA": 2.61, "HSE06": 3.84}, "lowest_sites_found": [{"what": "C", "bonded_sites": ["Al", "Al", "Al", "Al"], "nearest_dopant_A": 4.8}]}, "layered hexagonal (held flat)": {"r²SCAN+rVV10": {"a_A": 3.44, "c_A": 4.304, "c_over_a": 1.251, "mean_u": 0.5, "least_and_most_buckling_of_a_column_A": [0.0, 0.0], "volume_per_cation_site_A3": 22.06, "by_element": {"Al": {"coordination": 4.5, "bond_A": 1.981, "bader_charge_e": 2.51}, "Sc": {"coordination": 4.8, "bond_A": 2.112, "bader_charge_e": 1.88}, "Hf": {"coordination": 4.9, "bond_A": 2.086, "bader_charge_e": 2.31}, "N": {"coordination": 4.6, "bond_A": 2.021, "bader_charge_e": -2.28}, "C": {"coordination": 4.9, "bond_A": 2.011, "bader_charge_e": -2.92}}}, "r²SCAN": {"a_A": 3.445, "c_A": 4.311}, "PBEsol": {"a_A": 3.446, "c_A": 4.289}, "LDA": {"a_A": 3.419, "c_A": 4.249}, "gap_eV": {"r²SCAN+rVV10": 1.57, "r²SCAN": 1.6, "PBEsol": 1.2, "LDA": 1.13, "HSE06": 2.37}, "last_filled_and_first_empty_levels'_shifts_from_the_wurtzite_phase_eV": {"HSE06": [0.87, -0.59]}}, "rock salt": {"search": "PET-MAD relaxed 91 starts, of which 91 kept this phase, and r²SCAN+rVV10 refined 10.", "r²SCAN+rVV10": {"a_A": 4.231, "volume_per_cation_site_A3": 18.93, "by_element": {"Al": {"coordination": 5.8, "bond_A": 2.073, "bader_charge_e": 2.52}, "Sc": {"coordination": 5.9, "bond_A": 2.166, "bader_charge_e": 1.89}, "Hf": {"coordination": 5.9, "bond_A": 2.156, "bader_charge_e": 2.31}, "N": {"coordination": 5.8, "bond_A": 2.102, "bader_charge_e": -2.3}, "C": {"coordination": 5.9, "bond_A": 2.103, "bader_charge_e": -2.73}}}, "r²SCAN": {"a_A": 4.237}, "PBEsol": {"a_A": 4.228}, "LDA": {"a_A": 4.193}, "gap_eV": {"r²SCAN+rVV10": 1.39, "r²SCAN": 1.41, "PBEsol": 0.92, "LDA": 0.84, "HSE06": 2.13}, "last_filled_and_first_empty_levels'_shifts_from_the_wurtzite_phase_eV": {"HSE06": [0.68, -1.03]}, "lowest_sites_found": [{"what": "C", "bonded_sites": ["Al", "Al", "Al", "Al", "Hf", "Sc"], "nearest_dopant_A": 2.1}]}, "zinc blende": {"search": "PET-MAD relaxed 91 starts, of which 91 kept this phase, and r²SCAN+rVV10 refined 14.", "r²SCAN+rVV10": {"a_A": 4.547, "volume_per_cation_site_A3": 23.5, "by_element": {"Al": {"coordination": 4.0, "bond_A": 1.915, "bader_charge_e": 2.48}, "Sc": {"coordination": 4.0, "bond_A": 2.075, "bader_charge_e": 1.87}, "Hf": {"coordination": 4.0, "bond_A": 2.052, "bader_charge_e": 2.14}, "N": {"coordination": 3.8, "bond_A": 1.956, "bader_charge_e": -2.26}, "C": {"coordination": 4.0, "bond_A": 2.007, "bader_charge_e": -2.65}}}, "r²SCAN": {"a_A": 4.554}, "PBEsol": {"a_A": 4.548}, "LDA": {"a_A": 4.511}, "gap_eV": {"r²SCAN+rVV10": 2.47, "r²SCAN": 2.49, "PBEsol": 2.1, "LDA": 2.09, "HSE06": 3.11}, "last_filled_and_first_empty_levels'_shifts_from_the_wurtzite_phase_eV": {"HSE06": [0.08, -0.65]}, "lowest_sites_found": [{"what": "C", "bonded_sites": ["Al", "Al", "Al", "Hf"], "nearest_dopant_A": 2.0}]}}, "r²SCAN+rVV10_structure_of_the_wurtzite_phase": {"cell_A": [[9.851, 0.0, 0.0], [0.0, 11.375, 0.0], [0.0, 0.0, 9.938]], "fractional_positions": {"Al": "0.9982 0.0128 0.0028; 0.1674 0.2420 0.0016; 0.9972 0.1601 0.2535; 0.9935 0.0072 0.5045; 0.1537 0.2534 0.5029; 0.9948 0.1713 0.7527; 0.1671 0.4104 0.7563; 0.1590 0.9283 0.2565; 0.9919 0.4933 0.5182; 0.9944 0.6698 0.7568; 0.1599 0.9262 0.7530; 0.3338 0.1685 0.2635; 0.5069 0.4082 0.2610; 0.5108 0.2478 0.5006; 0.3409 0.4944 0.0095; 0.5019 0.7460 0.9978; 0.5094 0.9198 0.2598; 0.5130 0.7506 0.5074; 0.5050 0.9113 0.7468; 0.8318 0.2451 0.0008; 0.6688 0.1612 0.2592; 0.6732 0.9987 0.5061; 0.8328 0.2490 0.5052; 0.6743 0.1635 0.7480; 0.8282 0.4115 0.7542; 0.6593 0.4969 0.0005; 0.8331 0.9256 0.2593; 0.6772 0.5004 0.5058; 0.8288 0.7520 0.5118; 0.6718 0.6656 0.7526; 0.8389 0.9248 0.7479", "Sc": "0.1623 0.4060 0.2346; 0.9972 0.4930 0.9662; 0.1670 0.7605 0.9865; 0.1588 0.7555 0.5056; 0.3355 0.0000 0.0053; 0.5021 0.2531 0.0005; 0.3366 0.9979 0.4849; 0.3309 0.1640 0.7337; 0.5059 0.4156 0.7390; 0.3389 0.6730 0.2414; 0.3304 0.4938 0.4850; 0.3359 0.6641 0.7470; 0.6684 0.0007 0.9945; 0.8290 0.4078 0.2433; 0.8262 0.7608 0.9851; 0.6638 0.6680 0.2467", "Hf": "0.9942 0.6706 0.2440", "N": "0.9959 0.0017 0.1962; 0.1658 0.2263 0.1940; 0.9941 0.1672 0.4451; 0.1445 0.4114 0.4437; 0.9992 0.0085 0.6940; 0.1498 0.2531 0.6928; 0.9989 0.1740 0.9450; 0.1863 0.4042 0.9584; 0.9948 0.5023 0.1820; 0.1633 0.7680 0.2044; 0.9826 0.6594 0.4529; 0.1475 0.9272 0.4443; 0.1538 0.7608 0.7191; 0.9963 0.6721 0.9520; 0.1546 0.9367 0.9429; 0.3376 0.0018 0.2274; 0.5022 0.2442 0.2144; 0.3312 0.1841 0.4581; 0.5204 0.4104 0.4541; 0.3344 0.9825 0.6968; 0.5165 0.2394 0.6910; 0.3275 0.1688 0.9432; 0.4986 0.4256 0.9470; 0.3472 0.4901 0.2097; 0.5035 0.7684 0.1872; 0.3451 0.6783 0.4576; 0.5217 0.9094 0.4489; 0.3220 0.4904 0.6920; 0.5173 0.7509 0.6961; 0.3418 0.6571 0.9647; 0.5003 0.9016 0.9360; 0.6680 0.0019 0.2070; 0.8324 0.2306 0.1925; 0.6718 0.1618 0.4503; 0.8326 0.4123 0.4550; 0.6699 0.9990 0.6992; 0.8321 0.2478 0.6957; 0.6757 0.1705 0.9370; 0.8110 0.4045 0.9502; 0.6534 0.4929 0.1917; 0.8306 0.7690 0.1964; 0.6718 0.6653 0.4564; 0.8356 0.9169 0.4531; 0.6811 0.5080 0.6948; 0.8331 0.7570 0.7077; 0.6562 0.6574 0.9464; 0.8482 0.9335 0.9355", "C": "0.9988 0.4994 0.7212"}}, "run_times": ["one phase's search with PET-MAD, and its r²SCAN+rVV10 relaxations in our DFT code, 6 runs (96 atoms): 330 to 1,825 s each on 8 vCPUs (AMD EPYC 9755, Intel Xeon).", "one route's r²SCAN+rVV10 relaxations and elastic bands in our DFT code, with starts and steps from PET-MAD (96 atoms): 860 s on 8 vCPUs (AMD EPYC 9755).", "r²SCAN+rVV10 single points in our DFT code, with a search for lower electronic states and Bader charges (96 atoms): 925 s on 8 vCPUs (AMD EPYC 9755).", "the phases, bands and saddle relaxed again in r²SCAN, in our DFT code, with steps from PET-MAD (96 atoms): 716 s on 8 vCPUs (AMD EPYC 9755).", "r²SCAN single points in our DFT code, with a search for lower electronic states (96 atoms): 338 s on 8 vCPUs (AMD EPYC 9755).", "the phases, bands and saddle relaxed again in PBEsol, in our DFT code, with steps from PET-MAD (96 atoms): 696 s on 8 vCPUs (AMD EPYC 9755).", "PBEsol single points in our DFT code, with a search for lower electronic states (96 atoms): 93 s on 8 vCPUs (AMD EPYC 9755).", "the phases, bands and saddle relaxed again in LDA, in our DFT code, with steps from PET-MAD (96 atoms): 632 s on 8 vCPUs (AMD EPYC 9755).", "LDA single points in our DFT code, with a search for lower electronic states (96 atoms): 66 s on 8 vCPUs (AMD EPYC 9755).", "HSE06 single points in our DFT code, with a search for lower electronic states (96 atoms): 56 s on one H100."]}